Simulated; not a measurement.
{"formula": "CaAgSi2", "space_group": "Pnma", "property": "electric field gradients and quadrupole couplings", "method": {"name": "r²SCAN", "program": "dft", "known_error": "In our tests on 74 crystals, 83 quadrupole couplings of various elements lay typically 10% from the measured ones, and within 25% four times in five, though small ones can be far off."}, "notes": ["The gradients are for atoms at rest. Vzz is the tensor's principal value of largest size. A coupling is the size of eQVzz/h, for the isotope's tabulated quadrupole moment Q (Stone, IAEA, INDC(NDS)-0833, 2021). A site's number counts its element's sites in the structure's order."], "caution": "Some of these results are doubtful; see the notes after them.", "values": {"sites": {"Ca": {"Vzz_1e21_V_per_m2": -0.51, "asymmetry": 0.19, "Vzz_axis": "at 45° to its shortest bond (to Si)", "isotope": "43Ca", "quadrupole_coupling_size_MHz": 0.5, "highest_NQR_line_MHz": 0.107}, "Ag": {"Vzz_1e21_V_per_m2": 4.02, "asymmetry": 0.91}, "Si1": {"Vzz_1e21_V_per_m2": -1.42, "asymmetry": 0.28}, "Si2": {"Vzz_1e21_V_per_m2": -1.7, "asymmetry": 0.12}}}, "structure": {"cell": {"a": 6.856, "b": 4.272, "c": 10.939}, "sites": [["Ca", "4c", 0.1403, 0.25, 0.1396], ["Ag", "4c", 0.1494, 0.25, 0.4396], ["Si", "4c", 0.0309, 0.25, 0.662], ["Si", "4c", 0.184, 0.25, 0.8522]], "relaxed_in": "r²SCAN", "starting_structure": "a calculated one from the Alexandria database"}, "ground_state": {"method": "r²SCAN", "program": "dft", "energy_above_hull_meV_per_atom": 50, "magnetic_order": "none"}, "notes_on_the_results": {"notes": ["At Ag, Si1 and Si2, a coarser mesh of k-points may change the gradient by up to a quarter, or by 0.04 × 10²¹ V/m² where it is small.", "Where the asymmetry is near 1, Vzz's sign and axis say little.", "The remaining notes are on the crystal's structure and ground state.", "Another structure of this formula, one from Alexandria in space group Cmcm, lies 10 meV per atom below the crystal."]}, "run_times": {"this_property": ["r²SCAN single point with electric field gradients, 2 runs (16 atoms): 16 s (288 k-points) and 24 s (616 k-points) on 16 vCPUs (Intel Xeon)."]}}